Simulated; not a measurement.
{"fragment": "Al(CH3)ClF", "formula": "AlCH3ClF", "face": "D0₂₃-ZrAl₃(110)", "about": "Part of a network of reactions for the thermal atomic layer deposition of ZrAl3 on itself. The slab was cut from the crystal at rev-vdW-DF2's lattice (a = 4.007, c = 17.296 Å), and is 8.6 Å thick, with its lowest 57% of atoms held and Al outermost. In rev-vdW-DF2 it had the lowest surface energy of 26 endings of 5 low-index faces that aren't polar, each in its smallest cell, at chemical potentials midway between those of the film's equilibria with its two neighbouring solids. In rev-vdW-DF2's tests of this slab with Cl, CO and an adatom, a finer k-mesh than the energies' moved an energy of adsorption by up to 0.03 eV (1.9%), a wider cell (where the site was the same) by 0.01 eV (0.7%), and more held layers by 0.05 eV (3.6%), where the percentages are of those energies' mean size. The film is taken to be this form of the crystal, though it may grow in another, or be amorphous.", "method": "Plane-wave PAW DFT. rev-vdW-DF2 made the structures and vibrations, from starts that learned potentials proposed, and r²SCAN+rVV10, optB88-vdW and RPBE are single points on those structures. optB88-vdW is close kin to rev-vdW-DF2, so their agreement shows little, and RPBE has no dispersion, so it binds large fragments too weakly. A star marks what is adsorbed. Each fragment is alone in its cell on a clean face, where a film that grows is crowded and rough. Energies are electronic, with no zero-point energy unless they say so. The slab is Al66Zr18, with its lowest 48 atoms held, in a cell of 1.47 nm² by 25 Å, with a dipole correction. Its k-mesh is 2×2 shifted for structures and 3×3 shifted for energies, which are extrapolated from a Gaussian smearing of 0.2 eV. Each energy had a search for lower electronic states. rev-vdW-DF2's also tested for a magnet, and the other methods have spin only where it found one. Free molecules and solids were relaxed in rev-vdW-DF2 too, in cells and meshes of their own, and each method has one cutoff for them and the slab. Atoms count as bonded within 1.22 times the sum of their covalent radii plus 0.1 Å, and hollows of different stacking aren't told apart. Wavenumbers are with the slab held still, so by the reduced mass the stretch of a bond to one of its atoms is too low, by up to about half where that atom is much the lighter.", "search": "The learned potential PET-MAD relaxed 112 starts, which were made by docking it at random sites. It then tried 64 changes to the lowest. Another learned potential relaxed 144 more starts. DFT relaxed 5 of the proposed structures.", "known_errors": ["Against 9 binding energies of H, O and small molecules on Ru, Rh and Ir, derived from measurements, the mean absolute error was 0.33 eV (29% of the mean size) in rev-vdW-DF2, 0.49 (43%) in r²SCAN+rVV10, 0.33 (29%) in optB88-vdW and 0.29 (25%) in RPBE. In rev-vdW-DF2, all of them were too strong. RPBE's error is mostly that of NH₃ and two alkanes, which it binds too weakly or not at all. In rev-vdW-DF2, 7 differences between them of over 0.2 eV (0.61 on average) were 25% off, and 100% had the right sign. So rev-vdW-DF2 missed our pass mark (0.2 eV and 25%, with differences under 50% off and 85% right in sign). Trends between faces are barely tested. No measured case had a halogen, a precursor or a large ligand, or was on Mo or a compound.", "In all 26 whole reactions that were checked against tabulated enthalpies (of metal halides, carbonyls and RuO₄), all four methods put the way from the gaseous precursor to the film too far uphill, by a mean 1.6 to 1.9 eV a molecule (47% to 57% of the mean size). Their spread doesn't show this error, and how it's shared among the steps is unknown.", "A random 75 early fragments were searched again, about three times as hard and from another seed. In rev-vdW-DF2 that found a state over 0.1 eV lower (3% of a mean formation energy) in 6 of them, by at most 0.8 eV. The larger ones among them had had about 50 to 65 starts on PET-MAD, where later ones have 112."], "first_starts_that_became_something_else_on_PET-MAD": {"AlClF* + CH3*": 3, "Al(CH3)F* + Cl*": 2}, "adsorption_energy_eV": {"reaction": "Al(CH3)ClF(g) → Al(CH3)ClF*", "rev-vdW-DF2": -1.99, "r²SCAN+rVV10": -2.18, "optB88-vdW": -1.99, "RPBE": -1.26, "range": "0.92 eV, 50% of their mean size (0.19 eV without RPBE)", "signs": "agree"}, "formation_energy_eV": {"reaction": "Al(solid) + CH4(g) + HCl(g) + HF(g) → Al(CH3)ClF* + 1.5 H2(g)", "rev-vdW-DF2": -3.78, "r²SCAN+rVV10": -3.97, "optB88-vdW": -4.06, "RPBE": -2.92, "range": "1.14 eV, 31% of their mean size (0.28 eV without RPBE)", "signs": "agree"}, "desorption": {"about": "Whole, by detailed balance with an ideal gas, assuming that every collision sticks with no barrier, on 15 sites a nm². It may react sooner. The adsorbate's atoms vibrate harmonically on a rigid slab, with imaginary modes and those under 50 cm⁻¹ raised to that, which understates the entropy of what is loosely bound.", "°C": [200, 300, 400], "rev-vdW-DF2_zero_point_change_on_adsorbing_eV": 0.0, "free_energy_of_adsorption_at_10_Pa_eV": {"rev-vdW-DF2": [-0.66, -0.39, -0.13], "r²SCAN+rVV10": [-0.85, -0.58, -0.32], "optB88-vdW": [-0.66, -0.39, -0.13], "RPBE": [0.07, 0.34, 0.6]}, "log10_rate_constant_per_s": {"rev-vdW-DF2": [-3.1, 0.4, 2.9], "r²SCAN+rVV10": [-5.1, -1.2, 1.5], "optB88-vdW": [-3.1, 0.4, 2.9], "RPBE": [4.7, 6.8, 8.4], "range": [9.8, 8.0, 6.9], "range_without_RPBE": [2.0, 1.6, 1.4]}}, "in_rev-vdW-DF2": {"bonded": "Al to 4 Al and 1 Zr; Cl to 1 Al; F to 1 Al", "bonds_to_the_slab_Å": {"Al1–Al(s)": [2.9, 2.96, 3.1, 3.17], "Al1–Zr(s)": [2.93], "Cl6–Al(s)": [2.35], "F7–Al(s)": [1.87]}, "own_bonds_Å": {"Al1–C2": 1.97, "C2–H3": 1.1, "C2–H4": 1.1, "C2–H5": 1.1, "Al1–Cl6": 2.4, "Al1–F7": 1.87}, "bader_charge_e": -1.06, "bader_charges_e": {"Al1": 1.51, "C2": -0.7, "H3": -0.01, "H4": -0.02, "H5": 0.01, "Cl6": -0.88, "F7": -0.97}, "work_function_eV": {"clean": 4.21, "with_it": 4.45}, "d_band_centre_of_the_bonded_atoms_when_clean_eV": 1.24, "largest_move_of_a_slab_atom_Å": 0.16, "wavenumbers_cm-1": "56 72 79 88 124 156 165 171 204 276 348 428 616 641 646 1179 1389 1393 2919 2990 3002", "poses_and_their_eV_above_it_on_the_structures_mesh": [["Al to 4 Al and 1 Zr; Cl to 1 Al; F to 1 Al", 0.0], ["Al to 3 Al and 1 Zr; Cl to 1 Al; F to 1 Al", 0.06], ["Al to 2 Al and 1 Zr; Cl to 1 Al; F to 1 Al", 0.09], ["Al to 3 Al and 1 Zr; Cl to 1 Al; F to 1 Al", 0.11], ["Al to 3 Al and 1 Zr; Cl to 1 Al; F to 1 Al", 0.41]], "structure_Å": "Al1 0.00 0.00 1.43; C2 1.09 0.76 2.88; H3 0.92 1.84 3.00; H4 2.17 0.61 2.72; H5 0.83 0.27 3.84; Cl6 -2.20 0.19 2.36; F7 0.18 -1.85 1.62; Zr(s) -0.11 0.27 -1.48; Al(s) -0.60 2.75 -0.03; Al(s) -2.55 0.71 0.09; Al(s) 2.51 -0.27 -0.37; Al(s) 0.44 -2.38 -0.16"}, "run_times": ["a search for a fragment's poses with the learned potential PET-MAD (91 atoms): 421 s on 16 vCPUs (Intel Xeon).", "relaxations with a learned potential, and not DFT (91 atoms): 32 s on one shared H100.", "rev-vdW-DF2 relaxation of a slab, 6 runs (84 to 91 atoms): 34 to 267 s each on 16 vCPUs (AMD EPYC, Intel Xeon).", "rev-vdW-DF2 single point on a slab, with a search for lower electronic states, 4 runs (84 to 91 atoms): 63 to 272 s each on 16 vCPUs (AMD EPYC, Intel Xeon).", "r²SCAN+rVV10 single point on a slab, with a search for lower electronic states, 2 runs (84 to 91 atoms): 99 to 430 s each on 16 vCPUs (AMD EPYC, Intel Xeon).", "optB88-vdW single point on a slab, with a search for lower electronic states, 2 runs (84 to 91 atoms): 49 to 56 s each on 16 vCPUs (AMD EPYC).", "RPBE single point on a slab, with a search for lower electronic states, 2 runs (84 to 91 atoms): 30 to 31 s each on 16 vCPUs (AMD EPYC).", "rev-vdW-DF2 force constants of an adsorbate by finite differences in the DFT code, 2 runs (91 atoms): 249 to 967 s each on 16 vCPUs (AMD EPYC, Intel Xeon)."]}